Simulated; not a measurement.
{"material": "amorphous In₁₄Sb₁₀Te₇₆", "nominal_atomic_percent": {"In": 14.0, "Sb": 10.0, "Te": 76.0}, "how_its_cells_were_made": "A learned potential (a NEP) cooled 6 melts of about 100 atoms (starting temperature 1200 K) at 0.7 K/ps, under 0.3 GPa, and another, PET-MAD, annealed them. VASP, in r²SCAN+rVV10 without spin, then relaxed each glass's atoms and volume at 0 K. The melts were cooled under a load, which was chosen to bring six trial glasses near their measured densities. So fast a quench leaves more disorder than a real glass has, and the composition may really crystallise or unmix.", "cell": "Number 6 of 6. One cell's values scatter about the glass's.", "atoms_in_the_cell": {"In": 14, "Sb": 10, "Te": 76}, "structure": {"method": "A learned potential's quench, last relaxed in r²SCAN+rVV10 by our DFT code.", "cubic_cell_side_angstrom": 15.3, "positions_angstrom": {"In": [[12.85, 4.31, 13.32], [6.69, 9.01, 14.22], [0.84, 2.97, 11.2], [14.55, 1.26, 5.09], [2.19, 10.7, 13.04], [3.82, 0.93, 0.88], [7.87, 2.56, 2.21], [4.57, 1.45, 11.0], [10.82, 14.06, 15.07], [13.34, 8.14, 5.35], [0.35, 3.17, 0.12], [2.92, 12.65, 3.76], [14.43, 12.77, 14.57], [10.53, 6.81, 10.8]], "Sb": [[4.28, 4.79, 8.83], [2.15, 8.65, 3.61], [12.8, 1.07, 9.04], [4.67, 3.61, 4.64], [5.8, 6.03, 1.39], [8.96, 5.21, 14.23], [11.75, 12.67, 11.02], [9.73, 10.16, 4.44], [8.83, 2.11, 10.22], [9.85, 9.54, 8.38]], "Te": [[3.88, 1.42, 8.23], [2.33, 10.92, 7.42], [9.72, 11.52, 0.45], [11.61, 10.69, 6.47], [14.63, 5.79, 15.22], [0.61, 6.64, 12.76], [0.95, 7.15, 7.7], [4.13, 10.2, 5.17], [3.55, 12.51, 9.71], [3.89, 6.64, 4.82], [1.65, 15.12, 2.45], [6.93, 6.95, 7.36], [5.47, 1.15, 3.15], [7.63, 11.71, 13.67], [2.35, 8.38, 14.59], [0.4, 11.12, 10.87], [1.64, 4.48, 7.83], [3.51, 4.08, 11.53], [7.1, 4.93, 3.82], [3.12, 4.93, 2.58], [6.38, 10.55, 3.04], [13.3, 2.95, 6.97], [1.93, 12.66, 15.11], [13.88, 14.06, 7.74], [7.87, 3.79, 8.16], [2.18, 13.59, 6.35], [2.6, 15.04, 12.05], [10.39, 4.07, 1.78], [13.14, 14.15, 5.09], [6.48, 1.75, 6.91], [11.03, 3.8, 10.73], [4.69, 9.63, 1.0], [5.62, 13.24, 2.95], [8.03, 8.22, 11.28], [8.85, 11.24, 11.18], [3.05, 3.35, 15.07], [4.77, 7.05, 13.38], [1.79, 8.04, 10.17], [11.04, 7.49, 3.83], [10.73, 14.86, 12.42], [14.16, 2.39, 2.41], [9.19, 14.12, 3.23], [11.86, 11.28, 2.63], [0.1, 6.22, 4.49], [4.63, 7.57, 9.12], [6.49, 3.7, 15.22], [6.16, 13.15, 8.99], [7.09, 5.64, 12.04], [11.3, 2.53, 15.0], [10.17, 0.21, 8.6], [2.09, 1.12, 4.89], [7.49, 9.64, 6.74], [8.4, 7.45, 0.61], [8.48, 0.07, 0.77], [5.88, 13.38, 6.15], [10.09, 6.76, 7.71], [13.87, 9.99, 14.41], [0.06, 10.2, 5.01], [0.88, 11.24, 2.25], [14.33, 5.11, 10.87], [8.62, 12.7, 6.18], [1.19, 0.68, 9.61], [6.7, 0.66, 12.64], [14.55, 1.76, 13.27], [13.24, 14.46, 1.07], [11.19, 2.98, 4.44], [12.6, 8.74, 10.12], [12.5, 8.8, 1.55], [11.35, 6.79, 13.56], [12.97, 6.85, 7.86], [4.6, 10.8, 11.59], [9.06, 1.17, 4.73], [4.83, 14.49, 14.16], [14.44, 13.51, 11.79], [13.36, 4.99, 3.09], [11.56, 10.31, 12.65]]}}, "density": {"method": "The volume that VASP's r²SCAN+rVV10 gave after the learned potential's quench.", "known_error": "It was about 4% under the measured density in 32 chalcogenide glasses and films.", "g_per_cm3": 5.81}, "thermal_conductivity": {"method": "Calculated by the harmonic theory of Allen and Feldman, in r²SCAN+rVV10 without spin, by our plane-wave PAW DFT code. That relaxed the cell's atoms again at its volume, to 0.003 eV/Å, and found its force constants by perturbation theory, at 300 eV and Γ. They were interpolated to 4×4×4 wavevectors. The long-ranged forces of the Born charges are left out in this cell, and the levels there are smeared by 0.05 eV. A mode's diffusivity sums its couplings to the others by the heat flux, and we gave that sum's delta function a Gaussian's standard deviation of 0.27 meV, which is four spacings of the lower half of the modes. The modes have Bose–Einstein statistics, and the structure is frozen at every temperature. Anharmonicity, the long free paths of sound waves, any electrons' heat and a film's interfaces are left out.", "known_error": "It usually reads low, and it failed its check on changes. For about 35 chalcogenide glasses and films at room temperature, it gave a median of about 0.75 of the measured value, and 0.6 to 1.15 for eight in ten. Most bulk selenides read about 0.7, as did Ge₂Sb₂Te₅, the best-measured film, while one laboratory's films and two Te-rich glasses mostly read high. It followed the changes among bulk Ge–Ga–Se glasses, but among like tellurides it did worse than assuming none. Other temperatures are unchecked, and many such glasses soften or crystallise below 600 K.", "at_300_k_w_per_m_k": 0.136, "along_x_y_and_z_at_300_k_w_per_m_k": [0.143, 0.13, 0.135], "by_temperature_w_per_m_k": {"100 K": 0.128, "150 K": 0.133, "200 K": 0.135, "250 K": 0.135, "300 K": 0.136, "400 K": 0.136, "500 K": 0.137, "600 K": 0.137}, "notes_on_the_results": {"cautions": ["Its response to a field was very uneven, or off by over 10% by the program's estimate, so it was run again without the field."]}}, "run_times": ["r²SCAN+rVV10 relaxation, perturbation theory with a field and Allen–Feldman sums in our DFT code (100 atoms): 3,513 s on 16 vCPUs (AMD EPYC).", "r²SCAN+rVV10 relaxation, perturbation theory and Allen–Feldman sums in our DFT code (100 atoms): 3,975 s on 16 vCPUs (AMD EPYC)."]}